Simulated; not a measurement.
{"formula": "Li2Nb4O11", "space_group": "C2/m", "property": "relaxed structure and formation energy", "method": {"name": "r²SCAN+rVV10", "program": "dft", "known_error": "On layered crystals in our tests, it missed measured formation enthalpies by 0.08 eV per atom and volumes by 1.9% on average. Its competing phases and elements may have used any of our builds. Put on one zero, their energies agreed within 0.13 meV per atom in nine of ten, but about one magnetic run in fifty ended in another state."}, "notes": ["A learned potential took the relaxation's first steps, and DFT finished it. No distortion of lower symmetry was looked for, except any that an order of spins or orbitals brings, so the crystal may be unstable against one.", "The hull is built from a list of measured and predicted phases of these elements, in the same method. Most of those were relaxed by a learned potential and then loosely by DFT, which in a few left the potential's cell as it was.", "In our tests the cohesive energies of 22 transition metals missed by 0.4 eV per atom on average, and a compound carries its elements' errors in proportion.", "A label such as Nb1 counts that element's sites, in the structure's order.", "The formation energy is relative to bcc Li, bcc Nb and O₂ molecules.", "In a wide-gap oxide of Ti, V, Nb, Ta, Mo or W, the gap in r²SCAN+rVV10 is typically 0 to 15% below the measured edge of absorption, by our tests."], "values": {"formation_energy_eV_per_atom": -2.785, "energy_above_hull_meV_per_atom": 100, "cohesive_energy_eV_per_atom": 6.41, "band_gap_eV": 3.1, "gap_is_direct": false, "least_direct_gap_eV": 3.25, "density_g_per_cm3": 4.03, "volume_Å3_per_atom": 13.62, "magnetic_order": "none", "dimensions_of_bonding": 3, "is_polar": false, "nearest_neighbours_Å": {"Nb–O": 1.76, "Li–O": 1.89}, "neighbours": {"Li": "5 O (1 at 1.89, 2 at 2.20 and 2 at 2.49 Å)", "Nb1": "6 O (5 at 1.76 to 2.05 and 1 at 2.44 Å) [NbO₆ octahedron, uneven bonds, angles 70 to 110°]", "Nb2": "6 O (4 at 1.76 to 1.98, 1 at 2.25 and 1 at 2.56 Å) [NbO₆ octahedron, uneven bonds, angles 74 to 105°]", "O1": "2 Nb at 1.93 Å (180° apart)", "O2": "4 Nb (2 at 1.98, 1 at 2.44 and 1 at 2.56 Å, the nearest two 141° apart)", "O3": "1 Nb at 1.76 Å and 3 Li (1 at 1.89 and 2 at 2.49 Å)", "O4": "2 Nb at 1.84 and 2.05 Å (125° apart)", "O5": "3 Nb (2 at 1.99 and 1 at 2.25 Å, the nearest two 140° apart)", "O6": "1 Nb at 1.76 Å and 2 Li at 2.20 Å"}, "shortest_distances_of_other_pairs_Å": {"Li–Li": 3.14, "Li–Nb": 3.41, "Nb–Nb": 3.46}, "lowest_mixture_of_other_formulas": [{"formula": "LiNb3O8", "space_group": "P2_1/c", "share_of_atoms": 0.706, "formation_energy_eV_per_atom": -2.905, "structure_is_from": "the Materials Project"}, {"formula": "LiNbO3", "space_group": "R3c", "share_of_atoms": 0.294, "formation_energy_eV_per_atom": -2.834, "structure_is_from": "the Materials Project"}], "energy_above_that_mixture_meV_per_atom": 100}, "structure": {"cell": {"a": 15.496, "b": 3.727, "c": 11.072, "beta": 133.59}, "sites": [["Li", "4i", 0.1476, 0, 0.8539], ["Nb", "4i", 0.1709, 0, 0.1832], ["Nb", "4i", 0.3867, 0, 0.6141], ["O", "2a", 0, 0, 0], ["O", "4i", 0.1585, 0, 0.3914], ["O", "4i", 0.2179, 0, 0.0765], ["O", "4i", 0.3433, 0, 0.4117], ["O", "4i", 0.3391, 0, 0.7653], ["O", "4i", 0.4564, 0, 0.2345]], "relaxed_in": "r²SCAN+rVV10", "before_relaxation": {"source": "a calculated one from the Alexandria database", "space_group": "C2/m", "cell": {"a": 15.989, "b": 3.783, "c": 11.404, "beta": 133.95}, "sites": [["Li", "4i", 0.1409, 0, 0.8527], ["Nb", "4i", 0.1694, 0, 0.1834], ["Nb", "4i", 0.3862, 0, 0.6135], ["O", "2a", 0, 0, 0], ["O", "4i", 0.1561, 0, 0.3892], ["O", "4i", 0.215, 0, 0.0772], ["O", "4i", 0.3393, 0, 0.4111], ["O", "4i", 0.3413, 0, 0.7663], ["O", "4i", 0.4578, 0, 0.24]]}}, "notes_on_the_results": {"notes": ["Through its 5 O, Li shares edges with 4 Li, and corners with 5 Nb. Through its 6 O, Nb1 shares edges with 3 Nb, and corners with 3 Li and 3 Nb (Nb–O–Nb 140 to 180°). Through its 6 O, Nb2 shares edges with 5 Nb, and corners with 2 Li and 2 Nb (Nb–O–Nb 141°).", "The strongest bonds, judged by their lengths, form a three-dimensional network, which would be layers without the Li–O bonds of 2.49 Å or more.", "Another structure of this formula, one from the Materials Project in space group C2/c, lies 45 meV per atom below the crystal. That structure has a formation energy of −2.830 eV per atom and 12.0 Å³ per atom, and is listed with 34 atoms in its primitive cell. On its own mesh of k-points, that structure's gap is 3.1 eV in r²SCAN+rVV10.", "No moments survive from a start with parallel spins.", "The band gap is indirect, from a point near k = (0.99, 0.5, −0.5) to the zone-boundary point k = (1, 0, 0). The least direct gap lies at the zone-boundary point k = (1, 0, 0). Here k is in the reciprocal axes of the conventional cell."]}, "run_times": {"relaxation_and_ground_state": ["The learned potential PET-MAD, first guess at the structure, which DFT may not use (17 atoms): 11 s on 4 vCPUs (Intel Xeon).", "r²SCAN+rVV10 single point (17 atoms, 48 k-points, spin-polarised): 5 s on 16 vCPUs (AMD EPYC).", "r²SCAN+rVV10 relaxation, 2 runs (17 atoms): 9 s (160 k-points, 2 steps) and 12 s (48 k-points, 10 steps) on 16 vCPUs (AMD EPYC).", "r²SCAN+rVV10 single point with band energies, 2 runs (17 atoms, 48 k-points): 7 s (bands at 39 k-points) and 8 s (bands at 105 k-points) on 16 vCPUs (AMD EPYC).", "Together these used 12 vCPU-minutes."]}}